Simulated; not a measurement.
{"what": "The passage of one Ru atom through monolayer 1H-NbS₂ with one S vacancy in the upper face.", "series": ["Metals through monolayer 1H-NbS₂ with one S vacancy in the upper face (the metal changes)", "Ru through openings in monolayer 1H-NbS₂ (the opening changes)", "Ru through sheets with one chalcogen vacancy in the upper face (the sheet changes)"], "method": "Plane-wave PAW DFT in our DFT code, with a smooth cutoff about 450 eV, Gaussian smearing of 0.1 eV, a dipole correction and a search for lower electronic states at each minimum and top. Structures, and every value that names no other method, are from rev-vdW-DF2 on a shifted 2×2 k-mesh, at its own lattice constant. The values of r²SCAN+rVV10, RPBE are single points at those structures, and not their own minima or saddles. RPBE has no dispersion. In our tests r²SCAN+rVV10 made cells of this sheet magnetic with no guest, which is probably false and makes that method's values noisy. Each value under energies includes the change that rev-vdW-DF2 gave on a shifted 4×4 k-mesh. The periodic cell is neutral, with one guest, and the sheet free-standing, with no substrate, metal film or field. Energies are static, with no zero-point or thermal terms, and with collinear spin and no spin–orbit coupling.", "search": "The learned potential PET-MAD-S 1.6 proposed the structures: it dropped the atom on up to ten spots of each face (or of one, where they're alike) and put it at 16 random places in the sheet, all within 2.5 Å of the defect's middle, and relaxed 14 ways through, of which 3 had their minima relaxed in DFT. The minima and tops given here were then relaxed in rev-vdW-DF2, with every atom free and the cell fixed, the tops by a climbing elastic band. The atom was also dropped into the widest channel, and straight over the potential's best landing, in rev-vdW-DF2 itself. The path is the lowest over all those hops, which may be joined through copies by symmetry. Hops that looked far lower than the highest weren't climbed. No path was tried on which the atom stays behind in place of one of the sheet's, so a lower route may exist.", "lab_check": "The barriers are unchecked, as we found no measured one for a metal's passage through a known opening. Against related measurements, mostly on supported sheets or bulk crystals, r²SCAN+rVV10 missed two of our marks. Taking a top under the free atom's energy plus 0.3 eV as passable, it gave 4 of 5 reported outcomes (3 of them inferred with DFT's help), but not the only one that was blocked, Au at bilayer silica. For K on graphene it gave a binding 46% (0.46 eV) stronger, and a height just over 7% lower, than those on graphite, against marks of 25% and 7%. It met our marks on 6 bond lengths in graphene's holes (1.2% off on average; 4 are EXAFS fits of N-doped carbon powders) and on adatoms' sites and magnetism (5 of 6 right, but not Co's site).", "known_errors": "The search can miss a lower path or minimum. A second one, with other random starts and twice the effort, moved 5 of 58 random cases' barriers by over 0.1 eV: one down by 0.4 eV (53%), and four up by 8 to 14%. Another learned potential led DFT to a barrier over 0.1 eV lower in 2 of 27 (by 4 to 5%), and to such a deeper minimum in 1 of 28 (by 7% of its binding). Cells about twice as large moved 10 barriers by 0.05 eV on average (1.5% of their mean, but 45% of the smallest), and their binding energies by up to 7%, though the cases that depend most on the k-mesh weren't among them. In 4 cases VASP, on the same structures, differed by up to 0.02 eV in the barrier (at most 8%) and up to 0.13 eV in the binding energy (29% of that one).", "definitions": "A minimum counts if the guest has pulled none of the sheet's atoms from its place and lies within 3.3 Å of the defect's axis, or else only where no other was found. A landing is the lowest such one that an atom dropped from that side relaxed into, which can lie within the sheet, or at which the proposed paths stopped at over 2.1 Å from the middle on that side, if the way from there has the same top. A barrier is the path's top over that landing, so it leaves out the energy to get away again afterwards. The binding energy is the free atom's and the empty sheet's, less that of the deepest minimum that counts, which needn't lie on the path. A height is over the sheet's middle plane, as that lies about the atom. The solid metal is hcp Ru.", "empty_sheet": {"cell": "Nb16S31", "unstrained_lattice_constant_A": 3.332, "faces_are_alike": false, "widest_straight_channel_radius_to_the_nuclei_A": 1.91, "cell_moment_muB": {"rev-vdW-DF2": 0.0, "r²SCAN+rVV10": 0.02, "RPBE": 0.0}, "work_function_of_the_upper_face_eV": 6.08, "about": "This is the lowest form that was found from starts near the plain cut. One whose atoms have hopped to other sites could be lower.", "largest_move_as_the_opening_relaxed_A": 0.56}, "free_atom_moment_muB": {"rev-vdW-DF2": 4.0, "r²SCAN+rVV10": 4.0, "RPBE": 4.0}, "outcome": "A trap lies on the path, out of which the atom has to climb about 1.9 eV in rev-vdW-DF2, more than the barrier from above. On the way from below the atom meets a trap, out of which it has to climb about 1.9 eV in rev-vdW-DF2, more than the barrier from that side.", "energies": {"barrier_from_above_eV": {"rev-vdW-DF2": 1.62, "r²SCAN+rVV10": 1.78, "RPBE": 1.77}, "barrier_from_below_eV": {"rev-vdW-DF2": 1.43, "r²SCAN+rVV10": 1.71, "RPBE": 1.53}, "binding_energy_eV": {"rev-vdW-DF2": 5.78, "r²SCAN+rVV10": 5.3, "RPBE": 4.58}, "top_over_the_free_atom_eV": {"rev-vdW-DF2": -3.92, "r²SCAN+rVV10": -3.22, "RPBE": -2.72}, "top_over_the_deepest_minimum_eV": {"rev-vdW-DF2": 1.86, "r²SCAN+rVV10": 2.08, "RPBE": 1.86}, "deepest_minimum_over_the_solid_metal_eV": {"rev-vdW-DF2": 1.38}, "top_over_the_solid_metal_eV": {"rev-vdW-DF2": 3.24}, "deepest_minimum_over_an_adatom_on_the_perfect_sheet_eV": {"rev-vdW-DF2": -0.29, "r²SCAN+rVV10": -0.77, "RPBE": -0.29}, "top_over_an_adatom_on_the_perfect_sheet_eV": {"rev-vdW-DF2": 1.57, "r²SCAN+rVV10": 1.31, "RPBE": 1.57}}, "agreement": {"barrier_from_above": "The 3 functionals span 0.16 eV (10% of rev-vdW-DF2's value), and agree on the sign.", "binding_energy": "The 3 functionals span 1.20 eV (21% of rev-vdW-DF2's value), and agree on the sign.", "top_over_the_free_atom": "The 3 functionals span 1.20 eV (31% of rev-vdW-DF2's value), and agree on the sign."}, "landing_from_above": {"height_A": 1.65, "nearest_neighbours_A": {"S": [2.28, 2.48, 2.48], "Nb": [2.41, 2.79, 3.1]}, "guest_hirshfeld_moment_muB": 0.15, "guest_bader_charge_e": -0.05, "sheet_bonds_opened": ["Nb–S from 2.43 to 3.40 Å"], "largest_move_of_a_sheet_atom_A": 0.93, "cell_moment_muB": {"rev-vdW-DF2": 0.37, "r²SCAN+rVV10": 4.11, "RPBE": 0.93}, "work_function_of_the_upper_face_eV": 5.93}, "landing_from_below": {"height_A": -2.0, "nearest_neighbours_A": {"S": [2.19, 2.27, 2.27], "Nb": [2.75, 2.75, 2.92]}, "guest_hirshfeld_moment_muB": 0.6, "guest_bader_charge_e": 0.19, "largest_move_of_a_sheet_atom_A": 0.23, "cell_moment_muB": {"rev-vdW-DF2": 0.95, "r²SCAN+rVV10": 0.3, "RPBE": 0.66}, "work_function_of_the_upper_face_eV": 6.04}, "deepest_minimum": {"height_A": 1.02, "nearest_neighbours_A": {"S": [2.35, 2.57, 2.58], "Nb": [2.5, 2.51, 2.77, 3.22]}, "guest_hirshfeld_moment_muB": 0.0, "guest_bader_charge_e": -0.1, "largest_move_of_a_sheet_atom_A": 0.44, "cell_moment_muB": {"rev-vdW-DF2": 0.0, "r²SCAN+rVV10": 0.28, "RPBE": 0.05}, "work_function_of_the_upper_face_eV": 5.98}, "top_of_the_path": {"height_A": 0.69, "nearest_neighbours_A": {"S": [2.34, 2.37, 2.4, 2.47], "Nb": [2.62, 2.71, 2.87, 3.27]}, "guest_hirshfeld_moment_muB": 0.58, "guest_bader_charge_e": 0.24, "sheet_bonds_opened": ["Nb–S from 2.38 to 3.76 Å", "Nb–S from 2.50 to 4.88 Å"], "sheet_bonds_made": ["Nb–S from 4.28 to 2.67 Å", "Nb–S from 3.96 to 2.41 Å"], "largest_move_of_a_sheet_atom_A": 1.68, "cell_moment_muB": {"rev-vdW-DF2": 0.87, "r²SCAN+rVV10": 0.88, "RPBE": 1.0}, "work_function_of_the_upper_face_eV": 5.74, "energy_of_bending_the_sheet_alone_eV": 3.24}, "path": {"about": "From above to below, in rev-vdW-DF2, without the finer mesh. Energies count from the landing from above, and the images' include the smearing's entropy.", "steps": [{"minimum_eV": 0.0, "height_A": 1.65, "nearest_neighbours_A": {"S": [2.28, 2.48, 2.48], "Nb": [2.41, 2.79, 3.1]}}, {"hop": "climbed", "top_eV": 0.25, "images_height_A": [1.65, 1.68, 1.5, 1.16, 1.02], "images_eV": [0.02, 0.05, 0.25, -0.2, -0.22], "images_cell_moment_muB": [0.2, 0.0, 0.0, 0.0, 0.0]}, {"minimum_eV": -0.22, "height_A": 1.02, "nearest_neighbours_A": {"S": [2.35, 2.57, 2.58], "Nb": [2.5, 2.51, 2.77, 3.22]}}, {"hop": "climbed", "top_eV": 1.64, "images_height_A": [1.02, 1.15, 1.18, 1.15, 0.69, 0.45, 0.37, -0.09, -0.34], "images_eV": [-0.22, 0.03, 0.17, 0.64, 1.69, 1.27, 1.24, 1.14, 0.24], "images_cell_moment_muB": [0, 0, 0, 0, 0, 0, 0, 0, 0]}, {"minimum_eV": 0.23, "height_A": -0.34, "nearest_neighbours_A": {"S": [2.29, 2.34, 2.36, 2.39], "Nb": [2.66, 2.92, 2.93, 3.22]}}, {"hop": "climbed", "top_eV": 0.49, "images_height_A": [-0.34, -0.63, -0.72, -0.68, -0.64, -0.52], "images_eV": [0.24, 0.3, 0.41, 0.5, 0.3, 0.15], "images_cell_moment_muB": [0, 0, 0, 0, 0, 0]}, {"minimum_eV": 0.14, "height_A": -0.52, "nearest_neighbours_A": {"S": [2.32, 2.32, 2.32, 2.37], "Nb": [2.59, 2.91, 3.15, 3.21]}}, {"hop": "climbed", "top_eV": 0.67, "images_height_A": [-0.52, -0.52, -0.89, -0.99, -1.07, -1.15, -1.09], "images_eV": [0.15, 0.57, 0.68, 0.33, -0.17, -0.19, -0.22], "images_cell_moment_muB": [0, 0, 0, 0, 0, 0, 0]}, {"minimum_eV": -0.22, "height_A": -1.09, "nearest_neighbours_A": {"S": [2.35, 2.56, 2.57], "Nb": [2.51, 2.51, 2.78, 3.21]}}, {"hop": "climbed", "top_eV": 0.38, "images_height_A": [-1.09, -1.37, -1.64, -1.95, -2.0], "images_eV": [-0.22, -0.03, 0.38, 0.28, 0.21], "images_cell_moment_muB": [0.0, 0.0, 0.8, 1.0, 1.0]}, {"minimum_eV": 0.21, "height_A": -2.0, "nearest_neighbours_A": {"S": [2.19, 2.27, 2.27], "Nb": [2.75, 2.75, 2.92]}}], "crosses_this_far_from_the_axis_A": 1.6, "higher_paths_tops_eV": [1.69, 1.81]}, "structures": {"about": "Cartesian positions in Å, from rev-vdW-DF2, of the guest and of 24 of the sheet's atoms about its way.", "cell": [[13.329, 0.0, 0.0], [-6.664, 11.543, 0.0], [0.0, 0.0, 17.0]], "empty": ["Nb -1.89 1.09 -0.05", "S 0.00 0.00 -1.00", "Nb -3.37 3.80 0.00", "S -1.65 2.89 1.57", "S -1.70 2.93 -1.62", "Nb 0.01 -2.19 -0.06", "S 1.67 -2.87 1.56", "S 1.69 -2.93 -1.63", "Nb 1.90 1.09 -0.06", "S 3.32 -0.01 1.56", "S 3.38 0.00 -1.63", "Nb 0.00 3.83 -0.02", "S 1.65 2.88 1.57", "S 1.69 2.93 -1.63", "S 0.00 5.74 1.56", "S 0.00 5.76 -1.57", "Nb 3.33 -1.92 -0.03", "Nb 4.98 1.02 0.00", "Nb 3.37 3.80 0.00", "S -3.33 -0.01 1.57", "S -3.38 0.00 -1.62", "Nb -3.31 -1.92 -0.02", "S -1.67 -2.87 1.57", "S -1.69 -2.93 -1.63"], "landing_from_above": ["Ru -0.67 1.18 1.44", "Nb -1.59 0.86 -0.76", "S 0.17 -0.16 -1.89", "Nb -3.41 3.92 0.08", "S -1.71 3.19 1.72", "S -1.72 3.06 -1.58", "Nb 0.05 -1.93 -0.09", "S 1.63 -2.81 1.55", "S 1.69 -2.97 -1.56", "Nb 1.64 0.87 -0.08", "S 3.24 -0.01 1.55", "S 3.37 -0.01 -1.60", "Nb 0.00 3.90 0.11", "S 1.37 2.57 1.73", "S 1.62 2.87 -1.47", "S 0.02 5.84 1.63", "S 0.01 5.77 -1.50", "Nb 3.35 -1.91 -0.02", "Nb 4.99 0.93 0.05", "Nb 3.28 3.84 0.12", "S -2.90 0.12 1.29", "S -3.53 -0.08 -1.82", "Nb -3.27 -1.93 -0.12", "S -1.61 -2.79 1.51", "S -1.63 -2.97 -1.60"], "landing_from_below": ["Ru 0.01 1.70 -2.03", "Nb -1.89 1.13 -0.13", "S 0.00 -0.16 -0.87", "Nb -3.37 3.86 -0.01", "S -1.63 2.90 1.48", "S -1.83 3.02 -1.78", "Nb 0.00 -2.25 0.08", "S 1.72 -2.91 1.64", "S 1.67 -2.95 -1.56", "Nb 1.89 1.13 -0.11", "S 3.27 -0.02 1.56", "S 3.40 -0.01 -1.64", "Nb 0.00 3.93 -0.15", "S 1.64 2.90 1.49", "S 1.84 3.02 -1.77", "S 0.00 5.72 1.53", "S 0.00 5.82 -1.65", "Nb 3.32 -1.91 -0.01", "Nb 4.97 0.97 0.02", "Nb 3.36 3.86 0.00", "S -3.27 -0.02 1.55", "S -3.40 -0.01 -1.65", "Nb -3.33 -1.91 -0.01", "S -1.72 -2.91 1.64", "S -1.68 -2.95 -1.56"], "deepest_minimum": ["Ru 0.01 0.75 0.95", "Nb -2.03 1.14 -0.46", "S 0.00 0.03 -1.29", "Nb -3.36 3.83 0.01", "S -1.59 2.69 1.50", "S -1.69 3.09 -1.76", "Nb 0.00 -1.91 0.18", "S 1.70 -2.79 1.68", "S 1.62 -2.87 -1.46", "Nb 2.04 1.14 -0.47", "S 3.32 0.05 1.41", "S 3.52 -0.18 -1.76", "Nb 0.00 3.81 -0.03", "S 1.60 2.69 1.50", "S 1.69 3.09 -1.76", "S 0.00 5.67 1.61", "S 0.00 5.80 -1.50", "Nb 3.37 -1.98 0.01", "Nb 5.07 1.00 -0.07", "Nb 3.36 3.83 0.01", "S -3.32 0.05 1.41", "S -3.52 -0.17 -1.75", "Nb -3.37 -1.97 0.01", "S -1.70 -2.80 1.67", "S -1.62 -2.87 -1.46"], "top_of_the_path": ["Ru 0.33 1.25 0.90", "Nb -1.95 1.10 -0.38", "S 0.02 -0.01 -1.05", "Nb -3.32 3.84 -0.08", "S -1.52 2.65 1.51", "S -1.62 3.03 -1.73", "Nb 0.04 -1.97 0.37", "S 1.65 -3.25 1.85", "S 1.64 -2.85 -1.30", "Nb 3.04 1.27 0.79", "S 1.71 -0.46 1.79", "S 3.40 -0.02 -1.18", "Nb 0.02 3.97 0.04", "S 1.70 3.07 1.84", "S 1.74 2.54 -1.11", "S 0.00 5.79 1.63", "S 0.01 5.79 -1.57", "Nb 3.26 -2.01 0.34", "Nb 5.41 1.24 -0.91", "Nb 3.33 4.09 -0.10", "S -3.40 0.05 1.37", "S -3.40 -0.14 -1.82", "Nb -3.37 -1.95 -0.04", "S -1.76 -2.83 1.69", "S -1.54 -2.80 -1.42"]}, "run_times": ["relaxation with rev-vdW-DF2 in our DFT code (3 atoms): 11 s on 8 vCPUs (AMD EPYC).", "starting structures, relaxed by the learned potential PET-MAD-S 1.6 (47 atoms): 49 s on 4 vCPUs (AMD EPYC).", "rev-vdW-DF2 relaxations in our DFT code, with searches for lower electronic states, 29 runs (47 to 48 atoms): 53 to 579 s each on 16 vCPUs (AMD EPYC, Intel Xeon).", "a search for resting places and paths, by the learned potential PET-MAD-S 1.6 (48 atoms): 1,280 s on 8 vCPUs (AMD EPYC).", "rev-vdW-DF2 climbing elastic band in our DFT code, with a search for lower electronic states at its top, 8 runs (48 atoms): 376 to 1,282 s each on 16 vCPUs (AMD EPYC, Intel Xeon).", "single points in our DFT code, with searches for lower electronic states, by rev-vdW-DF2, r²SCAN+rVV10, RPBE, 6 runs (1 to 48 atoms): 52 to 1,713 s each on 16 vCPUs (AMD EPYC, Intel Xeon).", "single points in our DFT code, with searches for lower electronic states, by rev-vdW-DF2 (47 atoms): 116 s on 16 vCPUs (AMD EPYC).", "rev-vdW-DF2 relaxation of the solid metal in our DFT code (2 atoms): 9 s on 8 vCPUs (AMD EPYC)."]}